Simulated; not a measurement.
{"material": "amorphous SiO₂/largely crystalline HfO₂ with an oxide layer of 75% Be and 25% Ce", "family": "dipole layers between amorphous silica and largely crystalline hafnia", "design": {"dopant": "Be", "codopant": "Ce", "share": 25}, "added_cations_1e14_per_cm2": {"Be": 5.44, "Ce": 1.81}, "method": "Learned potentials made this structure. NEP89 quenched the two films, and PET-MAD relaxed them, and then, with every mass set to 25 u, melted the middle of the stack at 5000 K, held it at 3200 K for 4.5 ps, cooled it to 1400 K in 9 ps and then to 100 K, and relaxed it. r²SCAN at 500 eV (PAW, Γ point, dipole correction) then relaxed it for up to 12 steps, towards 0.12 eV/Å. Atoms tagged 0 stayed where the potentials put them, and those tagged 2 moved as one body. The undoped stacks' and crystalline oxides' values were calculated beforehand in the DFT code, with the same PAW files. A threshold shift is the vacuum step of a blank, which is the same stack with a layer of HfO₂, less this stack's.", "check_against_measurements": "This method missed its check: for six elements, differences between mean shifts were 0.32 V off, where 0.25 was allowed and predicting no change gives 0.44. That supports a large change's direction, and not its size. The other quantities are unchecked. No measured shift was compared for Be. No measured shift was compared for Ce.", "limits": "There is no silicon channel, gate metal or fixed charge, and the layer was put at the interface by hand. The potentials have no explicit long-range electrostatics. PET-MAD's energies favour large dipoles more than r²SCAN's do, so it probably exaggerates differences between layers. The slab's free faces can set its gap. The melt's height is fixed by an assumed volume for each oxide, which the added thickness mostly repeats.", "note": "This is one small glass. Its step scatters from glass to glass by 0.6 to 1.2 V, depending on the layer, so only the mean of many is a prediction. A state's shares are as the DFT code divides it among the atoms, and another division would give other shares.", "zero_of_the_shifts": "The blank only adds HfO₂ to HfO₂, which should shift nothing, yet its vacuum step lies 0.26 ± 0.05 V from that of the stack with no layer, for an unknown cause. So the zero of these shifts is unsure by about that much, and those from the blank were mostly more negative than the measured ones. This layer's mean shift is negative from the blank and positive from the stack with no layer, so the calculation doesn't show which way it moves a threshold.", "threshold_shift_of_all_cells_V": {"mean": -0.1, "standard_error": 0.067, "cells": 124, "mean_from_the_stack_with_no_layer": 0.153}, "r2SCAN": {"vacuum_step_hafnia_less_silica_eV": -2.619, "slab_gap_eV": 1.155, "highest_filled_state_shares": {"O": 0.94, "Si": 0.03, "Hf": 0.0, "Be": 0.02, "Ce": 0.0}, "lowest_empty_state_shares": {"O": 0.03, "Si": 0.0, "Hf": 0.0, "Be": 0.0, "Ce": 0.96}, "threshold_shift_V": 1.612, "largest_force_left_eV_per_angstrom": 0.096, "dopants": {"Be": {"effective_coordination_number": 3.1, "oxygen_bond_angstrom": 1.57, "share_of_its_oxygens_on_Si": 0.59, "share_of_its_oxygens_on_Hf": 0.47}, "Ce": {"effective_coordination_number": 5.02, "oxygen_bond_angstrom": 2.253, "share_of_its_oxygens_on_Si": 0.45, "share_of_its_oxygens_on_Hf": 0.55}}, "Si_O_Si_bridges": 40, "oxygens_on_one_Si": 16, "O_O_bonds": 0}, "structure_from_the_learned_potentials": {"cell_angstrom": [10.5, 10.5, 28.0], "elements": "O Si O Si O O O O O O Si O Si O O O O Si O Si O O O Si O O Si O O O O Si Si Si O O Si O Si O O O O O O O Si Si Si O Si O Si Si O Si O O O O Si O Si Si O O O O O O Si O O Hf O O Hf Hf Hf Hf O Hf O O Hf O Hf Hf Hf Hf O Hf O O O Hf O O Hf Hf O O O O O O O O O O O Hf Hf O O O O O Hf O Hf Hf O Hf Hf O O O Hf O O O O O O O Hf O O O O O O O O Be O O Be Be O Be Ce Be O Be O O Ce O O O", "tags": "011100111010010010100100011001100000111000110001110100000111101111111011211212222112122221111221122112222122121211212221211211122221121111121211111111111111111111", "positions_angstrom": [[3.092, 1.121, 7.729], [10.026, 9.011, 11.452], [5.414, 5.97, 9.681], [7.145, 8.411, 11.319], [2.183, 6.984, 5.937], [3.866, 6.94, 7.978], [1.671, 2.291, 9.592], [10.18, 8.076, 10.166], [2.128, 1.182, 11.919], [9.058, 6.115, 8.647], [3.054, 0.045, 11.06], [5.565, 9.463, 7.57], [1.804, 0.98, 8.694], [0.388, 5.718, 10.681], [3.583, 2.873, 5.915], [0.832, 9.074, 6.576], [9.019, 2.522, 10.61], [8.568, 6.41, 7.136], [2.235, 10.246, 9.688], [7.041, 9.083, 8.132], [3.903, 4.361, 8.212], [0.448, 8.859, 12.791], [1.005, 6.893, 8.249], [4.42, 4.039, 6.697], [9.868, 6.897, 6.247], [6.024, 8.921, 12.306], [5.972, 1.254, 11.314], [9.535, 0.22, 5.568], [8.294, 2.97, 8.197], [1.567, 0.576, 14.449], [5.512, 2.001, 12.63], [8.001, 0.454, 6.101], [0.483, 0.132, 6.303], [3.167, 1.306, 6.123], [6.786, 10.088, 5.363], [8.024, 4.979, 6.514], [4.723, 3.837, 15.181], [7.308, 6.803, 11.263], [9.158, 6.355, 15.517], [7.524, 7.674, 7.378], [7.779, 2.079, 5.922], [0.487, 0.898, 7.749], [7.084, 8.956, 9.76], [7.107, 1.225, 14.633], [7.997, 10.326, 7.63], [5.934, 3.531, 6.904], [3.774, 6.914, 6.334], [7.724, 3.025, 9.767], [3.971, 6.153, 13.239], [7.934, 6.453, 16.689], [7.532, 3.424, 6.846], [5.176, 5.63, 12.23], [3.947, 5.738, 9.085], [5.308, 9.598, 5.973], [4.627, 8.132, 5.622], [0.841, 7.464, 6.725], [4.285, 0.281, 5.556], [6.457, 2.014, 9.941], [4.582, 10.235, 14.129], [9.597, 1.263, 15.445], [9.099, 1.196, 11.505], [4.343, 5.45, 5.87], [10.407, 6.646, 9.441], [6.262, 5.621, 10.991], [7.188, 4.356, 10.558], [6.331, 4.277, 15.327], [2.454, 6.188, 12.597], [2.841, 5.68, 10.182], [7.545, 0.702, 11.796], [1.712, 0.873, 5.491], [1.82, 5.29, 11.362], [8.546, 8.804, 12.108], [3.71, 2.996, 20.631], [6.636, 8.299, 16.928], [5.403, 6.652, 17.388], [8.91, 8.243, 22.585], [1.403, 8.261, 17.115], [10.207, 2.992, 22.213], [2.296, 8.244, 21.112], [4.959, 2.992, 22.215], [6.431, 9.992, 20.823], [6.322, 4.805, 17.401], [9.033, 5.06, 14.615], [8.959, 6.491, 20.628], [9.208, 9.963, 18.391], [8.91, 1.245, 22.585], [10.207, 6.491, 22.213], [10.208, 9.991, 22.214], [7.544, 1.242, 21.11], [1.104, 4.643, 17.326], [2.474, 4.669, 18.964], [0.898, 1.064, 16.394], [10.332, 4.757, 18.849], [8.959, 9.991, 20.628], [3.661, 8.245, 22.589], [3.681, 2.966, 18.45], [9.987, 0.012, 10.828], [3.661, 4.749, 22.589], [2.295, 4.745, 21.114], [3.783, 6.288, 18.526], [2.807, 8.243, 18.85], [0.851, 4.742, 22.636], [3.661, 1.245, 22.588], [8.911, 4.744, 22.586], [1.182, 6.494, 20.824], [9.929, 1.472, 12.894], [8.961, 2.992, 20.627], [6.104, 8.241, 22.633], [10.496, 9.728, 16.76], [6.432, 2.992, 20.824], [3.929, 5.0, 14.391], [4.958, 9.991, 22.214], [2.815, 9.4, 13.91], [5.249, 9.328, 17.712], [6.103, 1.242, 22.636], [10.425, 8.135, 18.634], [1.182, 2.992, 20.826], [1.182, 9.994, 20.825], [7.545, 4.742, 21.11], [7.765, 1.156, 18.997], [2.294, 1.244, 21.114], [9.175, 6.512, 18.558], [2.342, 6.35, 17.11], [7.544, 8.243, 21.11], [3.745, 10.207, 18.507], [7.79, 4.864, 18.906], [5.074, 1.476, 18.257], [3.71, 9.994, 20.63], [4.958, 6.492, 22.214], [6.431, 6.492, 20.823], [3.71, 6.495, 20.629], [7.323, 2.862, 17.31], [2.456, 10.08, 16.944], [0.853, 8.243, 22.637], [10.377, 6.318, 16.664], [1.999, 2.83, 17.023], [9.069, 2.955, 18.48], [7.808, 8.142, 18.862], [10.237, 1.28, 18.265], [0.853, 1.242, 22.637], [7.941, 9.854, 16.847], [6.103, 4.741, 22.635], [2.596, 1.313, 19.062], [2.97, 9.246, 11.99], [1.767, 3.785, 11.835], [0.307, 8.101, 14.12], [4.372, 4.089, 16.788], [4.206, 7.655, 13.877], [1.845, 2.52, 11.044], [5.069, 1.311, 13.959], [4.611, 0.461, 10.793], [5.432, 8.812, 13.741], [8.261, 10.04, 14.505], [6.596, 1.647, 18.078], [9.409, 7.729, 14.705], [0.996, 1.129, 13.083], [1.547, 8.171, 15.046], [6.586, 8.626, 14.946], [8.349, 2.976, 14.988], [4.425, 2.318, 14.922], [5.054, 4.614, 18.978], [9.929, 3.514, 16.695]]}, "structure_after_r2SCAN": {"cell_angstrom": [10.5, 10.5, 28.0], "elements": "O Si O Si O O O O O O Si O Si O O O O Si O Si O O O Si O O Si O O O O Si Si Si O O Si O Si O O O O O O O Si Si Si O Si O Si Si O Si O O O O Si O Si Si O O O O O O Si O O Hf O O Hf Hf Hf Hf O Hf O O Hf O Hf Hf Hf Hf O Hf O O O Hf O O Hf Hf O O O O O O O O O O O Hf Hf O O O O O Hf O Hf Hf O Hf Hf O O O Hf O O O O O O O Hf O O O O O O O O Be O O Be Be O Be Ce Be O Be O O Ce O O O", "tags": "011100111010010010100100011001100000111000110001110100000111101111111011211212222112122221111221122112222122121211212221211211122221121111121211111111111111111111", "positions_angstrom": [[3.092, 1.121, 7.729], [10.065, 8.931, 11.416], [5.42, 5.96, 9.671], [7.152, 8.328, 11.287], [2.183, 6.984, 5.937], [3.866, 6.94, 7.978], [1.665, 2.275, 9.603], [10.194, 8.044, 10.115], [2.201, 1.095, 11.883], [9.058, 6.115, 8.647], [3.084, -0.065, 10.994], [5.565, 9.463, 7.57], [1.804, 0.98, 8.694], [0.374, 5.659, 10.655], [3.583, 2.873, 5.915], [0.832, 9.074, 6.576], [9.038, 2.455, 10.567], [8.568, 6.41, 7.136], [2.228, 10.207, 9.638], [7.041, 9.083, 8.132], [3.903, 4.361, 8.212], [0.448, 8.658, 12.759], [1.005, 6.893, 8.249], [4.42, 4.039, 6.697], [9.868, 6.897, 6.247], [6.11, 8.869, 12.352], [6.005, 1.112, 11.271], [9.535, 0.22, 5.568], [8.294, 2.97, 8.197], [1.554, 0.271, 14.31], [5.492, 1.778, 12.614], [8.001, 0.454, 6.101], [0.483, 0.132, 6.303], [3.167, 1.306, 6.123], [6.786, 10.088, 5.363], [8.024, 4.979, 6.514], [4.642, 3.526, 15.013], [7.282, 6.721, 11.276], [9.156, 5.911, 15.316], [7.524, 7.674, 7.378], [7.779, 2.079, 5.922], [0.487, 0.898, 7.749], [7.076, 8.925, 9.763], [7.119, 0.847, 14.57], [7.997, 10.326, 7.63], [5.934, 3.531, 6.904], [3.774, 6.914, 6.334], [7.73, 2.958, 9.746], [3.948, 5.942, 13.178], [7.944, 5.98, 16.492], [7.532, 3.424, 6.846], [5.16, 5.448, 12.183], [3.947, 5.738, 9.085], [5.308, 9.598, 5.973], [4.627, 8.132, 5.622], [0.841, 7.464, 6.725], [4.285, 0.281, 5.556], [6.476, 1.927, 9.93], [4.457, 9.986, 14.051], [9.582, 0.735, 15.303], [9.153, 1.156, 11.492], [4.343, 5.45, 5.87], [10.415, 6.605, 9.416], [6.254, 5.532, 10.961], [7.182, 4.273, 10.546], [6.271, 3.836, 15.159], [2.418, 6.077, 12.582], [2.841, 5.645, 10.182], [7.61, 0.638, 11.768], [1.712, 0.873, 5.491], [1.799, 5.203, 11.322], [8.576, 8.707, 12.043], [3.709, 2.474, 20.415], [6.652, 7.812, 16.834], [5.429, 6.174, 17.237], [8.91, 7.72, 22.37], [1.428, 7.754, 16.936], [10.207, 2.469, 21.998], [2.295, 7.722, 20.897], [4.959, 2.47, 21.999], [6.43, 9.47, 20.607], [6.328, 4.31, 17.214], [9.028, 4.629, 14.395], [8.959, 5.969, 20.412], [9.245, 9.467, 18.228], [8.909, 0.722, 22.369], [10.206, 5.969, 21.997], [10.208, 9.469, 21.998], [7.544, 0.72, 20.894], [1.112, 4.156, 17.108], [2.466, 4.159, 18.759], [0.914, 0.578, 16.249], [10.345, 4.255, 18.637], [8.959, 9.469, 20.412], [3.661, 7.723, 22.373], [3.678, 2.462, 18.239], [10.065, -0.042, 10.879], [3.66, 4.226, 22.374], [2.294, 4.223, 20.898], [3.792, 5.747, 18.306], [2.823, 7.736, 18.627], [0.851, 4.22, 22.42], [3.66, 0.723, 22.372], [8.91, 4.221, 22.37], [1.182, 5.972, 20.609], [9.999, 1.505, 12.86], [8.96, 2.47, 20.411], [6.103, 7.719, 22.418], [10.567, 9.262, 16.663], [6.432, 2.469, 20.609], [3.895, 4.767, 14.297], [4.958, 9.469, 21.999], [2.72, 9.06, 13.778], [5.387, 8.835, 17.793], [6.102, 0.72, 22.42], [10.45, 7.606, 18.461], [1.181, 2.47, 20.61], [1.181, 9.472, 20.61], [7.545, 4.22, 20.894], [7.745, 0.649, 18.778], [2.294, 0.721, 20.898], [9.2, 6.006, 18.354], [2.343, 5.843, 16.9], [7.544, 7.72, 20.895], [3.757, 9.703, 18.28], [7.802, 4.363, 18.703], [5.065, 0.997, 17.97], [3.709, 9.471, 20.414], [4.958, 5.969, 21.998], [6.43, 5.969, 20.607], [3.71, 5.973, 20.414], [7.317, 2.384, 17.107], [2.539, 9.555, 16.674], [0.852, 7.72, 22.422], [10.385, 5.845, 16.444], [1.989, 2.346, 16.842], [9.055, 2.467, 18.267], [7.838, 7.623, 18.688], [10.229, 0.816, 18.102], [0.852, 0.719, 22.422], [8.012, 9.317, 16.68], [6.102, 4.219, 22.42], [2.591, 0.791, 18.838], [2.944, 9.092, 11.858], [1.769, 3.709, 11.828], [0.267, 7.737, 13.983], [4.306, 3.744, 16.636], [4.201, 7.44, 13.793], [1.887, 2.445, 11.046], [4.83, 1.035, 13.813], [4.658, 0.301, 10.73], [5.361, 8.62, 13.707], [8.159, 9.604, 14.377], [6.598, 1.146, 17.832], [9.37, 7.308, 14.526], [1.056, 1.004, 13.013], [1.508, 7.738, 14.883], [6.475, 8.291, 14.896], [8.413, 2.53, 14.764], [4.185, 2.047, 14.746], [5.074, 4.088, 18.804], [9.908, 3.049, 16.477]]}, "run_times": ["melt and quench of 2 cells with the learned potential PET-MAD, 64 runs (162 atoms): 1,854 to 4,591 s each on 4 vCPUs (AMD EPYC, Intel Xeon).", "r²SCAN relaxation, 128 runs (162 atoms): 320 to 6,192 s each on 16 vCPUs (AMD EPYC, Intel Xeon).", "HSE06 single point, 4 runs (162 atoms): 455 to 1,738 s each on 16 vCPUs (AMD EPYC, Intel Xeon)."]}